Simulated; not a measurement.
{"formula": "Ir2ZrAl", "space_group": "P4/mmm", "property": "electric field gradients and quadrupole couplings", "method": {"name": "r²SCAN", "program": "dft", "known_error": "These runs use's own PAW data, which differ from the ground state's."}, "notes": ["The gradients are for atoms at rest. Vzz is the tensor's principal value of largest size. A coupling is the size of eQVzz/h, for the isotope's tabulated quadrupole moment Q (Stone, IAEA, INDC(NDS)-0833, 2021).", "Spin–orbit coupling is left out, which can move the gradients at and beside Ir. In our tests it moved some heavy elements' by next to nothing, and Bi's in Bi₂Se₃ by over half."], "caution": "Some of these results are doubtful; see the notes after them.", "structure": {"cell": {"a": 3.004, "c": 6.879}, "sites": [["Ir", "2g", 0, 0, 0.2786], ["Zr", "1c", 0.5, 0.5, 0], ["Al", "1d", 0.5, 0.5, 0.5]], "relaxed_in": "r²SCAN", "starting_structure": "a calculated one from the Alexandria database"}, "values": {"sites": {"Ir": {"Vzz_1e21_V_per_m2": -4.39, "asymmetry": 0.0, "Vzz_axis": "along c", "isotope": "191Ir", "quadrupole_coupling_size_MHz": 86.6, "highest_NQR_line_MHz": 43.3}, "Zr": {"Vzz_1e21_V_per_m2": -4.5, "asymmetry": 0.0, "isotope": "91Zr", "quadrupole_coupling_size_MHz": 19.1, "highest_NQR_line_MHz": 5.74}, "Al": {"Vzz_1e21_V_per_m2": -0.45, "asymmetry": 0.0, "isotope": "27Al", "quadrupole_coupling_size_MHz": 1.6, "highest_NQR_line_MHz": 0.479}}}, "ground_state": {"method": "r²SCAN", "program": "dft", "energy_above_hull_meV_per_atom": 39, "magnetic_order": "none"}, "notes_on_the_results": {"notes": ["At Ir, a coarser mesh of k-points changes the gradient by 7%.", "By Löwdin's projections in the DFT code, Ir's d orbitals hold 8.09 electrons, and dxy + dx²−y² − (dxz + dyz)/2 − dz² is −0.06, with z along the axis of Vzz. These counts move charge from anions to cations, so they compare only between sites with like neighbours, and to about 0.03 electron. A positive imbalance makes Vzz more positive, but uneven p orbitals, which aren't counted, often outweigh it.", "The gradient at Ir is less sure than the known error says.", "At Zr and Al, a coarser mesh of k-points may change the gradient by up to a quarter, or by 0.04 × 10²¹ V/m² where it is small.", "The remaining notes are on the crystal's structure and ground state.", "Another structure of this formula, one from Alexandria in space group I4/mmm, lies 28 meV per atom below the crystal."]}, "run_times": {"this_property": ["r²SCAN single point with electric field gradients (4 atoms, 15,884 k-points): 53 s on 4 vCPUs (Intel Xeon).", "r²SCAN single point with electric field gradients on a coarser k-mesh as a check (4 atoms, 6,272 k-points): 96 s on 4 vCPUs (Intel Xeon).", "r²SCAN single point (4 atoms, 3,388 k-points): 15 s on 4 vCPUs (AMD EPYC).", "Together these used 11 vCPU-minutes."]}}